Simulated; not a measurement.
{"formula": "Y2Si2O7", "space_group": "P2_1/m", "property": "lattice thermal conductivity", "of": {"temperature_K": 300}, "method": {"name": "harmonic phonons by finite displacements in r²SCAN", "program": "Our DFT code for the forces and phonopy 4.13 for the interpolation, with our own scripts for the force constants and sums", "known_error": "In our tests of r²SCAN, 11 of 136 crystals with a measured structure had an imaginary mode, and in 7 crystals whose lowest mode was at 20i to 73i cm⁻¹, VASP's lay within 9 cm⁻¹ of it."}, "notes": ["Wavevectors q are in the reciprocal axes of the conventional cell.", "The remaining notes are on the crystal's structure and ground state.", "The gap in r²SCAN is typically 20 to 30% too narrow, by our tests."], "caution": "Some of these results are doubtful; see the notes after them.", "structure": {"cell": {"a": 5.061, "b": 8.052, "c": 7.369, "beta": 106.94}, "sites": [["Y", "2a", 0, 0, 0], ["Y", "2d", 0.5, 0, 0.5], ["Si", "2e", 0.0246, 0.25, 0.6057], ["Si", "2e", 0.6011, 0.25, 0.1829], ["O", "2e", 0.3154, 0.25, 0.5568], ["O", "2e", 0.758, 0.25, 0.414], ["O", "2e", 0.819, 0.25, 0.0611], ["O", "4f", 0.0361, 0.58, 0.2982], ["O", "4f", 0.4223, 0.0822, 0.1703]], "relaxed_in": "r²SCAN", "starting_structure": "a calculated one from the Materials Project"}, "values": {"conductivity_W_per_m_K": null}, "ground_state": {"method": "r²SCAN", "program": "our DFT code", "energy_above_hull_meV_per_atom": 33, "magnetic_order": "none"}, "notes_on_the_results": {"notes": ["No conductivity was calculated, since the Boltzmann equation needs every phonon to be real.", "There are imaginary modes at 1 of the 8 wavevectors that were calculated. The lowest calculated mode is 29i cm⁻¹ at q = (1/2, 0, 1/2). It has 56% of its kinetic energy on O and 41% on Y. O moves furthest. So the crystal would distort at 0 K, unless zero-point motion prevents it. Heat can make such a structure stable, which harmonic phonons can't show.", "The remaining notes are on the crystal's structure and ground state.", "The crystal lies 33 meV per atom above another structure of this formula, a measured one (COD 2013549) in space group C2/m."]}, "run_times": {"this_property": ["Our DFT code, r²SCAN single point (22 atoms, 48 k-points): 15 s on 4 vCPUs (AMD EPYC).", "Our DFT code, r²SCAN single point, 175 runs: from 6 s (22 atoms, 48 k-points) to 26 s (44 atoms, 24 k-points) on 16 vCPUs, summing to 47 min.", "Our DFT code, r²SCAN DFPT permittivity and Born charges with their ground state (22 atoms, 36 k-points, further k-points of its own for the field's response): 14 s on 16 vCPUs (AMD EPYC).", "phonopy, phonon spectrum and thermal properties from given force constants (22 atoms): 17 s on 4 vCPUs (Intel Xeon).", "phonopy, phonon density of states from given force constants (22 atoms): 5 s on 4 vCPUs (Intel Xeon).", "Together these used 13 vCPU-hours."]}}